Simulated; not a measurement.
{"formula": "MoS2", "space_group": "P6_3/mmc", "property": "a dopant's or impurity's charge states, levels and formation energy", "of": {"defect": "Pt on Mo's site"}, "series": ["Guests on Mo's site in MoS2 (P6_3/mmc)", "Pt on Mo's site in different crystals"], "results": {"r²SCAN+rVV10": {"method": {"name": "r²SCAN+rVV10 supercell at one k-point, searched from several starting structures in PBEsol, corrected for its size, and set against HSE06's band edges, with the energies of the states that are stable or nearly so from a larger supercell of 114 atoms at four k-points", "program": "VASP 6.6.1 for the supercells and the alignment of the band edges, and our DFT code for the host's permittivities, gap in HSE06 and competing phases, with our own scripts for the search, the relaxations and the size correction", "known_error": "As it's run here, against 33 measured levels of 4d and 5d metals on a site (21 in Si or Ge), this method was 0.18 eV off on average, or 14% of the gap (35% at worst), and mostly too high, where guessing mid-gap is 26% off. Any that it didn't find in the gap (5) count as at its edge. That passed our mark. The tests of the method as it's run here weren't blind: the calculation, and our rules for which values count, were refined after results on those cases had been seen, though nothing was fitted to them. Formation energies were checked only for 8 interstitial 3d metals in Si, and were 0.43 eV (16%) from measured ones on average, and mostly too low.", "formation_energies": "They are VASP's, all lowered by 0.01 eV, which is our DFT code's difference from it on single points at a charge of −1, each with its own elements. That is because VASP's PAW files here are lighter."}, "values": {"host_band_gap_in_HSE06_eV": 1.48, "stable_charges": [1, 0, -1, -2], "transition_levels": [{"charges": "+1/0", "above_valence_band_eV": 0.23, "below_conduction_band_eV": 1.25}, {"charges": "0/-1", "above_valence_band_eV": 0.7, "below_conduction_band_eV": 0.77}, {"charges": "-1/-2", "above_valence_band_eV": 1.24, "below_conduction_band_eV": 0.24}], "formation_energy_with_fermi_level_at_valence_band_top_eV": {"+2": 3.71, "+1": 3.13, "0": 3.37, "-1": 4.07, "-2": 5.3}, "formation_energy_with_fermi_level_in_mid_gap_eV": 3.33, "growth_for_these_energies": {"favours_the_defect": "most", "chemical_potentials_from_elements_at_0_K_eV": {"Pt": -1.33, "Mo": -2.97}, "in_equilibrium_with": ["solid PtS₂ from the Materials Project"]}, "unpaired_electrons": {"+1": 1, "0": null, "-1": 1, "-2": 0}}, "bader_charges": {"method": "Bader's partition of r²SCAN+rVV10's density in our DFT code, on VASP's structures and spins, in units of e. They are usually much smaller than formal charges.", "by_the_cell's_charge": {"+1": {"guest": 0.22, "atom_that_it_replaces": 1.32, "nearest_neighbours": [{"element": "Mo", "count": 1, "mean_charge": 1.38, "in_the_perfect_crystal": 1.32}, {"element": "S", "count": 5, "mean_charge": -0.46, "in_the_perfect_crystal": -0.66}]}, "0": {"guest": 0.21, "atom_that_it_replaces": 1.32, "nearest_neighbours": [{"element": "Mo", "count": 1, "mean_charge": 1.36, "in_the_perfect_crystal": 1.32}, {"element": "S", "count": 5, "mean_charge": -0.5, "in_the_perfect_crystal": -0.66}]}, "−1": {"guest": 0.23, "atom_that_it_replaces": 1.32, "nearest_neighbours": [{"element": "Mo", "count": 2, "mean_charge": 1.36, "in_the_perfect_crystal": 1.32}, {"element": "S", "count": 5, "mean_charge": -0.54, "in_the_perfect_crystal": -0.66}]}, "−2": {"guest": 0.23, "atom_that_it_replaces": 1.32, "nearest_neighbours": [{"element": "Mo", "count": 2, "mean_charge": 1.34, "in_the_perfect_crystal": 1.32}, {"element": "S", "count": 5, "mean_charge": -0.57, "in_the_perfect_crystal": -0.66}]}}}, "second_code": {"method": "Our DFT code repeated the stable states in r²SCAN+rVV10 as single points on VASP's structures and spins, with its own PAW files and its own energies of the elements. It then searched each for a lower electronic state, with the spin free and the atoms held. The structures, the band edges, any change in a larger supercell and any hydrogen-like estimate are taken from the first calculation, so those aren't checked.", "levels_above_valence_band": {"(+1/0)": {"VASP_eV": 0.23, "dft_eV": 0.23, "difference_as_percent_of_the_gap": -0.2}, "(0/−1)": {"VASP_eV": 0.7, "dft_eV": 0.69, "difference_as_percent_of_the_gap": -1.2}, "(−1/−2)": {"VASP_eV": 1.24, "dft_eV": 1.21, "difference_as_percent_of_the_gap": -1.4}}, "formation_energy_from_the_elements_in_mid_gap": {"VASP_eV": 4.99, "dft_eV": 4.97, "difference_as_percent": -0.3}, "search_by_charge": {"+1": "It found no state more than 0.05 eV lower.", "0": "It found no state more than 0.05 eV lower.", "−1": "It found no state more than 0.05 eV lower.", "−2": "It found no state more than 0.05 eV lower."}}, "g0w0": {"method": "Our DFT code ran G₀W₀ from r²SCAN, without spin–orbit coupling, on the host's own cell, with a k-mesh of 5×5×2, and on the defect's closed shells, with the supercell's 54 sites and one k-point. A closed shell's quasiparticle gives the level with the atoms held, and our own code corrects that for the cell's size, taking its charge as a point. It also adds the change that treating the layers as dielectric slabs makes to r²SCAN+rVV10's level in that cell. VASP's energy of the relaxation that follows is added where an electron leaves, and subtracted where one arrives. A level that takes several electrons at once is the mean of its steps. These levels weren't converged in the cell's size or checked against measurements, and a d or f level can depend strongly on the functional from which G₀W₀ starts.", "host's_gap_eV": 1.42, "levels": {"(+1/0)": {"r²SCAN+rVV10's_level_as_percent_of_HSE06's_gap": 16, "G₀W₀'s_level_above_its_valence_band_eV": 0.14, "as_percent_of_its_gap": 10, "steps": [{"from_charge": 0, "to_charge": 1, "G₀W₀'s_level_with_the_atoms_held_eV": 0.09, "r²SCAN+rVV10's_relaxation_energy_eV": 0.07, "change_in_a_larger_supercell_eV": -0.03}]}, "(0/−1)": {"r²SCAN+rVV10's_level_as_percent_of_HSE06's_gap": 48, "G₀W₀'s_level_above_its_valence_band_eV": 0.6, "as_percent_of_its_gap": 43, "steps": [{"from_charge": 0, "to_charge": -1, "G₀W₀'s_level_with_the_atoms_held_eV": 0.87, "r²SCAN+rVV10's_relaxation_energy_eV": 0.16, "change_in_a_larger_supercell_eV": -0.1}]}, "(−1/−2)": {"r²SCAN+rVV10's_level_as_percent_of_HSE06's_gap": 84, "doubt": "Our DFT code warned of this quasiparticle, or it mixes several of r²SCAN's orbitals.", "G₀W₀'s_level_above_its_valence_band_eV": 1.26, "as_percent_of_its_gap": 89, "steps": [{"from_charge": -2, "to_charge": -1, "G₀W₀'s_level_with_the_atoms_held_eV": 1.24, "r²SCAN+rVV10's_relaxation_energy_eV": 0.05, "change_in_a_larger_supercell_eV": -0.02}]}}}}, "HSE06": {"method": {"name": "HSE06 supercell at one k-point, with the atoms relaxed from where r²SCAN+rVV10 left them after a search in PBEsol, and corrected for its size, with r²SCAN+rVV10's changes of energy in a larger supercell of 114 atoms at four k-points", "program": "Our DFT code, after the semilocal runs in VASP 6.6.1, with our own scripts for the search, the relaxations and the size correction", "known_error": "As it's run here, against 33 measured levels of 4d and 5d metals on a site (21 in Si or Ge), this method was 0.12 eV off on average, or 10% of the gap (32% at worst), and mostly too high, where guessing mid-gap is 26% off. Any that it didn't find in the gap (6) count as at its edge. That passed our mark. The tests of the method as it's run here weren't blind: the calculation, and our rules for which values count, were refined after results on those cases had been seen, though nothing was fitted to them."}, "values": {"host_band_gap_eV": 1.35, "stable_charges": [1, 0, -1, -2], "transition_levels": [{"charges": "+1/0", "above_valence_band_eV": 0.11, "below_conduction_band_eV": 1.24}, {"charges": "0/-1", "above_valence_band_eV": 0.55, "below_conduction_band_eV": 0.8}, {"charges": "-1/-2", "above_valence_band_eV": 1.09, "below_conduction_band_eV": 0.26}], "capture_of_a_carrier": {"check_of_the_relaxation_energy": {"method": "r²SCAN+rVV10 in VASP, on its own structures, corrected for each cell's size", "in_the_first_supercell_at_one_k_point_eV": 0.16, "in_114_atoms_with_four_k_points_eV": 0.11}, "charge_before": 0, "captures": "electron", "zero_phonon_line_eV": 0.8, "relaxation_energy_eV": 0.15, "mean_phonon_energy_meV": 25, "huang_rhys_factor": 6.2, "classical_barrier_to_nonradiative_capture_eV": 0.68, "emission_peak_if_radiative_eV": 0.65, "emission_width_at_300_K_eV": 0.22}}}, "DD-RSH-CAM": {"method": {"name": "DD-RSH-CAM supercell at one k-point, with the atoms relaxed from where r²SCAN+rVV10 left them after a search in PBEsol, and corrected for its size, with r²SCAN+rVV10's changes of energy in a larger supercell of 114 atoms at four k-points", "program": "Our DFT code, after the semilocal runs in VASP 6.6.1, with our own scripts for the search, the relaxations and the size correction", "known_error": "As it's run here, against 31 measured levels of 4d and 5d metals on a site (21 in Si or Ge), this method was 0.17 eV off on average, or 13% of the gap (32% at worst), and mostly too high, where guessing mid-gap is 25% off. Any that it didn't find in the gap (6) count as at its edge. That passed our mark. It gave no value for 2 more. The tests of the method as it's run here weren't blind: the calculation, and our rules for which values count, were refined after results on those cases had been seen, though nothing was fitted to them."}, "values": {"host_band_gap_eV": 1.38, "stable_charges": [1, 0, -1, -2], "transition_levels": [{"charges": "+1/0", "above_valence_band_eV": 0.13, "below_conduction_band_eV": 1.24}, {"charges": "0/-1", "above_valence_band_eV": 0.55, "below_conduction_band_eV": 0.82}, {"charges": "-1/-2", "above_valence_band_eV": 1.12, "below_conduction_band_eV": 0.26}], "capture_of_a_carrier": {"check_of_the_relaxation_energy": {"method": "r²SCAN+rVV10 in VASP, on its own structures, corrected for each cell's size", "in_the_first_supercell_at_one_k_point_eV": 0.16, "in_114_atoms_with_four_k_points_eV": 0.11}, "charge_before": 0, "captures": "electron", "zero_phonon_line_eV": 0.82, "relaxation_energy_eV": 0.15, "mean_phonon_energy_meV": 24, "huang_rhys_factor": 6.0, "classical_barrier_to_nonradiative_capture_eV": 0.78, "emission_peak_if_radiative_eV": 0.68, "emission_width_at_300_K_eV": 0.21}}}}, "formation_energy_from_the_elements_in_mid_gap": {"about": "The guest comes from its element at 0 K, and any atom that it replaces returns to its own, so no compound limits their chemical potentials. The Fermi level is in the middle of HSE06's gap, and each method has its own lowest charge there. The elements have r²SCAN's structures and magnetic orders in each method, but for weak moments and moves worth under 0.05 eV, and any change that r²SCAN found in a larger supercell is added in each. Unless it's noted otherwise, the r²SCAN and rev-vdW-DF2 values are VASP's, shifted by our DFT code's difference from it on single points in r²SCAN. The HSE06 value comes from the same code and supercells as its levels, with no dispersion forces. The rev-vdW-DF2 value comes from single points in VASP on r²SCAN's structures and spins, at each charge within 0.5 eV of the lowest in r²SCAN. HSE06's and rev-vdW-DF2's formation energies haven't been checked against measurements. HSE06's value rests on elemental Mo and Pt, and a hybrid is poorly suited to a metal with partly filled d bands.", "r²SCAN+rVV10": {"program": "VASP, shifted towards our DFT code", "charge": -1, "energy_eV": 4.97}, "HSE06": {"program": "our DFT code", "charge": -1, "energy_eV": 4.88, "by_charge_with_fermi_level_at_valence_band_top_eV": {"+1": 4.9, "0": 5.0, "−1": 5.55, "−2": 6.64}}, "rev-vdW-DF2": {"program": "VASP, shifted towards our DFT code", "charge": -1, "energy_eV": 4.84}, "agreement": {"on_the_sign": "they agree", "spread_eV": 0.13, "spread_as_percent_of_the_mean_size": 3}}, "explaining_quantities": {"about": "These are for the first supercell, and the charges that came out stable, except those whose energy is only an estimate. Each functional relaxes from the last one's structure, and stops once it's predicted to gain under 8 meV more (16 in r²SCAN, after its first step), so distances may be a few hundredths of an Å off its own minimum, or still the last one's. One k-point can split bonds that should be equal, by as much as 6% for a soft centre in a narrow gap, and so a splitting of that size doesn't show a real distortion. A guest's move off its site may be false too. Orbitals are Kohn–Sham ones at the supercell's one k-point, which misses the band edges, and count from that functional's own valence-band top with no correction for the cell's charge, so they aren't transition levels. The nearest atoms needn't all be bonded.", "host_band_edges_on_r²SCAN+rVV10's_structure_with_the_mean_potentials_aligned": {"r²SCAN+rVV10": {"valence_band_top_eV": 0.0, "conduction_band_bottom_eV": 1.02}, "HSE06": {"valence_band_top_eV": -0.29, "conduction_band_bottom_eV": 1.19}}, "host_static_permittivity_in_r²SCAN_principal_values": [5.8, 14.8, 14.8], "r²SCAN+rVV10": {"moments_and_shares": "within VASP's atomic spheres", "nearest_atoms_of_the_replaced_atom_Å": {"S": [2.4, 2.4, 2.4, 2.4, 2.4, 2.41]}, "by_charge": {"+1": {"nearest_atoms_Å": {"S": [2.31, 2.33, 2.36, 2.38, 2.47], "Mo": [2.82, 2.88]}, "guest_off_its_site_Å": 0.52, "largest_move_of_a_host_atom_Å": 0.33, "the_cell's_moment_μB": 1, "moment_on_the_guest_μB": 0.06, "highest_filled_orbital": {"eV": -0.36, "percent_on_the_guest": 1}, "lowest_empty_orbital": {"eV": -0.09, "percent_on_the_guest": 8}}, "0": {"is_settled": false, "no_atom_moved_in_this_functional": true, "nearest_atoms_Å": {"S": [2.32, 2.33, 2.36, 2.36, 2.49], "Mo": [2.77, 2.87]}, "guest_off_its_site_Å": 0.58, "largest_move_of_a_host_atom_Å": 0.37, "the_cell's_moment_μB": 0, "highest_filled_orbital": {"eV": -0.07, "percent_on_the_guest": 7}, "lowest_empty_orbital": {"eV": 0.53, "percent_on_the_guest": 11}}, "-1": {"no_atom_moved_in_this_functional": true, "nearest_atoms_Å": {"S": [2.31, 2.33, 2.33, 2.35, 2.49], "Mo": [2.75, 2.77]}, "guest_off_its_site_Å": 0.62, "largest_move_of_a_host_atom_Å": 0.3, "the_cell's_moment_μB": 1, "moment_on_the_guest_μB": 0.07, "highest_filled_orbital": {"eV": 0.5, "percent_on_the_guest": 9}, "lowest_empty_orbital": {"eV": 0.84, "percent_on_the_guest": 9}}, "-2": {"nearest_atoms_Å": {"S": [2.31, 2.32, 2.32, 2.34, 2.48], "Mo": [2.75, 2.75]}, "guest_off_its_site_Å": 0.64, "largest_move_of_a_host_atom_Å": 0.32, "the_cell's_moment_μB": 0, "highest_filled_orbital": {"eV": 0.87, "percent_on_the_guest": 8}, "lowest_empty_orbital": {"eV": 1.21, "percent_on_the_guest": 0}}}}, "HSE06": {"moments_and_shares": "Hirshfeld's and Voronoi's, in our DFT code", "nearest_atoms_of_the_replaced_atom_Å": {"S": [2.39, 2.39, 2.39, 2.39, 2.39, 2.39]}, "by_charge": {"+1": {"nearest_atoms_Å": {"S": [2.3, 2.32, 2.35, 2.37, 2.47], "Mo": [2.81]}, "guest_off_its_site_Å": 0.53, "largest_move_of_a_host_atom_Å": 0.33, "the_cell's_moment_μB": 1, "moment_on_the_guest_μB": 0.06, "highest_filled_orbital": {"eV": -0.39, "percent_on_the_guest": 0}, "lowest_empty_orbital": {"eV": 0.26, "percent_on_the_guest": 7}}, "0": {"nearest_atoms_Å": {"S": [2.3, 2.32, 2.34, 2.34, 2.48], "Mo": [2.77, 2.87]}, "guest_off_its_site_Å": 0.57, "largest_move_of_a_host_atom_Å": 0.36, "the_cell's_moment_μB": 0, "highest_filled_orbital": {"eV": -0.17, "percent_on_the_guest": 5}, "lowest_empty_orbital": {"eV": 0.93, "percent_on_the_guest": 8}}, "-1": {"nearest_atoms_Å": {"S": [2.3, 2.31, 2.32, 2.34, 2.49], "Mo": [2.75, 2.78]}, "guest_off_its_site_Å": 0.62, "largest_move_of_a_host_atom_Å": 0.28, "the_cell's_moment_μB": 1, "moment_on_the_guest_μB": 0.08, "highest_filled_orbital": {"eV": 0.44, "percent_on_the_guest": 7}, "lowest_empty_orbital": {"eV": 1.34, "percent_on_the_guest": 6}}, "-2": {"nearest_atoms_Å": {"S": [2.3, 2.31, 2.31, 2.32, 2.49], "Mo": [2.74, 2.74]}, "guest_off_its_site_Å": 0.66, "largest_move_of_a_host_atom_Å": 0.34, "the_cell's_moment_μB": 0, "highest_filled_orbital": {"eV": 0.93, "percent_on_the_guest": 6}, "lowest_empty_orbital": {"eV": 1.53, "percent_on_the_guest": 0}}}}, "DD-RSH-CAM": {"moments_and_shares": "Hirshfeld's and Voronoi's, in our DFT code", "nearest_atoms_of_the_replaced_atom_Å": {"S": [2.39, 2.39, 2.39, 2.39, 2.39, 2.39]}, "by_charge": {"+1": {"nearest_atoms_Å": {"S": [2.3, 2.32, 2.36, 2.37, 2.48], "Mo": [2.82]}, "guest_off_its_site_Å": 0.53, "largest_move_of_a_host_atom_Å": 0.33, "the_cell's_moment_μB": 1, "moment_on_the_guest_μB": 0.06, "highest_filled_orbital": {"eV": -0.38, "percent_on_the_guest": 0}, "lowest_empty_orbital": {"eV": 0.3, "percent_on_the_guest": 7}}, "0": {"nearest_atoms_Å": {"S": [2.31, 2.32, 2.34, 2.35, 2.49], "Mo": [2.77, 2.87]}, "guest_off_its_site_Å": 0.57, "largest_move_of_a_host_atom_Å": 0.36, "the_cell's_moment_μB": 0, "highest_filled_orbital": {"eV": -0.13, "percent_on_the_guest": 5}, "lowest_empty_orbital": {"eV": 0.93, "percent_on_the_guest": 8}}, "-1": {"nearest_atoms_Å": {"S": [2.3, 2.31, 2.32, 2.34, 2.5], "Mo": [2.75, 2.78]}, "guest_off_its_site_Å": 0.61, "largest_move_of_a_host_atom_Å": 0.28, "the_cell's_moment_μB": 1, "moment_on_the_guest_μB": 0.08, "highest_filled_orbital": {"eV": 0.43, "percent_on_the_guest": 7}, "lowest_empty_orbital": {"eV": 1.34, "percent_on_the_guest": 6}}, "-2": {"nearest_atoms_Å": {"S": [2.3, 2.31, 2.31, 2.33, 2.49], "Mo": [2.74, 2.75]}, "guest_off_its_site_Å": 0.65, "largest_move_of_a_host_atom_Å": 0.32, "the_cell's_moment_μB": 0, "highest_filled_orbital": {"eV": 0.91, "percent_on_the_guest": 6}, "lowest_empty_orbital": {"eV": 1.55, "percent_on_the_guest": 0}}}}}, "structure": {"host": {"relaxed_in": "r²SCAN+rVV10", "relaxed_by": "our DFT code", "cell": {"a": 3.173, "c": 12.436}, "sites": [["Mo", "2c", "1/3", "2/3", 0.25], ["S", "4f", "1/3", "2/3", 0.6249]], "starting_structure": "a measured one from the Crystallography Open Database"}, "defect_in_r²SCAN+rVV10": {"supercell_vectors_Å": [[9.52, 0.0, 0.0], [4.76, 8.244, 0.0], [0.0, 0.0, 12.436]], "the_16_nearest_atoms_from_the_guest_by_charge_Å": {"+1": [["S", 1.68, -0.62, -1.46], ["S", -1.8, -0.49, -1.39], ["S", 1.52, -0.51, 1.74], ["S", -1.63, -0.35, 1.7], ["S", -0.15, 2.2, -1.12], ["Mo", 1.54, -2.35, 0.2], ["Mo", -1.73, -2.29, 0.22], ["Mo", 3.07, 0.4, 0.23], ["S", -0.15, 2.52, 2.01], ["Mo", -3.34, 0.48, 0.25], ["S", -0.12, -3.25, -1.32], ["Mo", 1.41, 3.22, 0.36], ["S", -0.12, -3.19, 1.78], ["Mo", -1.73, 3.23, 0.38], ["S", 2.99, 2.28, -1.25], ["S", 3.02, 2.25, 1.84]], "0, not settled": [["S", 1.67, -0.6, -1.49], ["S", -1.84, -0.4, -1.37], ["S", 1.5, -0.5, 1.75], ["S", -1.66, -0.25, 1.65], ["S", -0.23, 2.22, -1.1], ["Mo", 1.51, -2.31, 0.19], ["Mo", -1.79, -2.23, 0.22], ["Mo", 3.01, 0.44, 0.21], ["S", -0.23, 2.55, 1.98], ["S", -0.19, -3.19, -1.32], ["Mo", -3.42, 0.57, 0.24], ["Mo", 1.33, 3.26, 0.35], ["S", -0.18, -3.13, 1.76], ["Mo", -1.84, 3.27, 0.35], ["S", 2.91, 2.33, -1.26], ["S", 2.95, 2.29, 1.82]], "-1": [["S", -1.8, -0.37, -1.41], ["S", 1.76, -0.46, -1.45], ["S", -1.62, -0.23, 1.66], ["S", 1.6, -0.33, 1.7], ["S", -0.06, 2.24, -1.08], ["Mo", 1.64, -2.21, 0.19], ["Mo", -1.7, -2.18, 0.21], ["S", -0.07, 2.58, 1.97], ["Mo", 3.21, 0.57, 0.21], ["S", -0.05, -3.1, -1.32], ["Mo", -3.33, 0.63, 0.22], ["S", -0.04, -3.04, 1.76], ["Mo", 1.52, 3.35, 0.34], ["Mo", -1.68, 3.34, 0.35], ["S", 3.09, 2.43, -1.28], ["S", -3.22, 2.46, -1.28]], "-2": [["S", -1.77, -0.37, -1.43], ["S", 1.78, -0.4, -1.43], ["S", -1.6, -0.23, 1.67], ["S", 1.61, -0.26, 1.67], ["S", -0.01, 2.24, -1.07], ["Mo", -1.67, -2.17, 0.2], ["Mo", 1.68, -2.17, 0.2], ["S", -0.01, 2.58, 1.98], ["S", 0.01, -3.07, -1.33], ["Mo", 3.29, 0.62, 0.21], ["Mo", -3.3, 0.64, 0.21], ["S", 0.0, -3.01, 1.76], ["Mo", 1.59, 3.37, 0.33], ["Mo", -1.62, 3.36, 0.34], ["S", 3.16, 2.46, -1.29], ["S", -3.17, 2.48, -1.29]]}}}, "notes": {"on all the methods": ["Charges from +2 to −2 were calculated, in a supercell of 54 atoms whose images lie 9.5 Å apart. There, at one mean-value k-point, away from Γ, VASP relaxed 77 defect structures with PBEsol, and then, with r²SCAN+rVV10, the best at each charge that the defect held. A relaxation stops, often at its first step in the second functional, once it is predicted to gain under 4 meV more in the first or 8 meV in the second (16 after its first step), and that gain is counted. One that runs out of steps may have up to 50 meV left. The size correction (after Kumagai and Oba) uses a static permittivity of 5.8 to 14.8 by axis. That correction takes the crystal as uniform, and served for the search's comparisons of sites, structures and spins in PBEsol and r²SCAN+rVV10, and for relaxation energies. For the formation energies and levels it was then replaced, in each functional and supercell, by a like correction for a Gaussian charge in a stack of dielectric slabs, one for each layer, with 0.7 Å of vacuum between them and the same overall permittivities. That includes a dipole across the nearest gap between layers, whose size was matched to the far atoms' potentials. None of the tests against measurements used the slabs. Of the structures in PBEsol, 48 began from random distortions, at charges of +1, 0, −1 and −2. Where PBEsol left other forms near the best there, the lowest few were relaxed in r²SCAN+rVV10 too. Last, six in PBEsol began from the best structure of a nearby charge. That stage found no clearly lower state that is counted. Since the first supercell's size can decide between close structures, three more of them, at charges of 0 and −2, were relaxed in r²SCAN+rVV10 in a larger one too. No clearly lower state came of that.", "An electron that might trap itself beside it wasn't sought.", "Only the nearest neighbours are listed, so longer bonds may be left out.", "Every value leaves out spin–orbit coupling, which in r²SCAN+rVV10 hardly changes the host's gap. It is strong in the 5d shell of Pt, so any level or spin that involves that shell is less sure.", "The host was relaxed with its symmetry kept. On a coarser k-mesh that both codes took, VASP's gap with the supercell's PAW files differs from our DFT code's in HSE06 by +0.013 eV (+0.9%), and in DD-RSH-CAM by +0.011 eV (+0.7%).", "DD-RSH-CAM's share of exact exchange comes from the electronic permittivity in r²SCAN, and wasn't made self-consistent. Fitted to the screening in the random-phase approximation on r²SCAN's bands, its inverse range is 1.39 Å⁻¹.", "The search can still miss a lower structure. In 91 settled defects of a random sample, twelve further random starting structures at each charge that they held lowered the least energy at some Fermi level by over 0.1 eV in 11, in r²SCAN's first supercell. The median of those falls was 0.4 eV (17% of the gap), and the largest 1.9 eV. Counting unstable charges too, 27 of 424 states fell by over 0.1 eV. This record's values include no such further random structures.", "To scale any error here, 0.1 eV is 6.8% of this crystal's gap in HSE06. The tests and other runs of ours that the methods' notes cite mostly used earlier builds of the programs."], "on r²SCAN+rVV10": ["Aligned by the mean electrostatic potential, HSE06's valence-band top lies 0.29 eV below r²SCAN+rVV10's, and its conduction-band bottom 0.17 eV above r²SCAN+rVV10's, whose gap is 1.02 eV with the supercell's settings. Unless it is said below, a deep level stays put while those edges move, so its depth changes by that edge's shift.", "With r²SCAN+rVV10, VASP also relaxed the states that are stable or nearly so in a larger supercell, of 114 atoms whose images lie 13.8 Å apart, and corrected them likewise. That changed their energies by +0.21 eV at +1, +0.17 eV at +1 with the hole trapped, +0.18 eV at 0, +0.08 eV at −1 and +0.06 eV at −2. In that cell they and the perfect crystal were last relaxed with four k-points in place of one, which by itself changed their energies by up to 0.02 eV, except that a state with a trapped or a widely spread carrier kept one, and takes that change from a state without it. The results include those changes, while the structures and the relaxation that follows a capture are the first cell's. Any other charge takes the change of the nearest one that was repeated without a trapped carrier. Counting from the valence-band top, the first cell alone gave (+1/0) at 0.26 eV; (0/−1) at 0.81 eV; (−1/−2) at 1.25 eV. A still larger cell might move (0/−1) and the formation energy by up to as much again, either way.", "At a charge of 0, it has 5 S at 2.32 to 2.49 Å and 1 Mo at 2.77 Å, where Mo had 6 S at 2.40 Å (of which 1 S is now 3.23 Å away), and lies 0.6 Å off the site. At a charge of −1, with one unpaired electron and 55% of the atoms' spin on two Mo, it has 5 S at 2.31 to 2.49 Å and 2 Mo at 2.76 Å, where Mo had 6 S at 2.40 Å (of which 1 S is now 3.25 Å away), and lies 0.6 Å off the site. At a charge of +1, with one unpaired electron and 65% of the atoms' spin on two Mo, it has 5 S at 2.31 to 2.47 Å and 1 Mo at 2.82 Å, where Mo had 6 S at 2.40 Å (of which 1 S is now 3.23 Å away), and lies 0.5 Å off the site. At a charge of −2, it has 5 S at 2.31 to 2.48 Å and 2 Mo at 2.75 Å, where Mo had 6 S at 2.40 Å (of which 1 S is now 3.25 Å away), and lies 0.6 Å off the site.", "At a charge of 0 the defect can capture an electron from the conduction-band bottom, which frees 0.77 eV. The atoms then move, by 2.9 amu^½ Å in mass-weighted distance, and give 0.16 eV to phonons, so the emission peaks at 0.62 eV. By the forces that set off that motion, the phonons' mean energy is 24 meV, and so the Huang–Rhys factor is 6.6. That makes the band 0.14 eV wide at half its height in the cold, and 0.22 eV at 300 K. The two states' parabolas cross 0.60 eV up, which is the classical barrier to capture without light. Any error in HSE06's gap passes into these energies. Stiff modes rule the phonons' mean energy, so the Huang–Rhys factor is a lower bound. This isn't the light of a transition within Pt's own d or f shells, which wasn't calculated. In our tests of an earlier version of this method in GaN, emission peaks were 0.15 to 0.9 eV too low, or 4 to 26% of its gap.", "Each layer's mean position in its plane was held, since in a supercell one defect can make whole layers slide, as it couldn't in a large crystal. Where Pt has a partly filled d or f shell, its levels are less sure, since r²SCAN misplaces such a shell. The spin isn't settled, since in the first supercell, with two unpaired electrons the charge of 0 lies only about 0.10 eV higher than with none. That near the conduction-band bottom, and at so high a charge, (−1/−2) may not lie in the gap at all, given the error of the correction for the cell's size.", "At a charge of +2, where it isn't stable, the last carriers may be the band's own, which only so small a cell holds near the defect. The level (+1/0) lies inside r²SCAN's own valence band, and would leave the gap if it moved with that edge to HSE06's.", "The chemical potentials rest on energies at 0 K in r²SCAN+rVV10, by our DFT code, of the elements, the host and any competing phases, each relaxed within its symmetry and searched for lower magnetic states in small cells. Those phases were picked from lists of known and predicted crystals by earlier calculations and learned potentials' estimates, so one may have been missed. Unmeasured cells that seem to be only the host with a little of the guest weren't counted.", "The formation energy depends only on the difference between the two chemical potentials, and other pairs may give the same."], "on HSE06": ["Our DFT code then relaxed the perfect cell and seven of the defect's structures in HSE06, on the same lattice but without dispersion forces. The perfect cell's atoms moved by up to 0.02 Å, which gained 0.14 eV, and the defect's structures were given the same moves beforehand. The valence-band top and the gap of 1.35 eV are HSE06's by our DFT code for the crystal's own cell, whose atoms were relaxed likewise, but on a k-mesh and with its symmetry kept. That narrowed the gap by 0.13 eV.", "At each structure's end our DFT code searched for a lower electronic state, with the net spin free. The atoms were held in that search, so it can miss a state that is lower only once they have moved. For the states that count it found none more than 0.03 eV lower.", "With r²SCAN+rVV10, VASP also relaxed the states that are stable or nearly so in a larger supercell, of 114 atoms whose images lie 13.8 Å apart, and corrected them likewise. That changed their energies by +0.21 eV at +1, +0.18 eV at 0, +0.08 eV at −1 and +0.06 eV at −2. In that cell they and the perfect crystal were last relaxed with four k-points in place of one, which by itself changed their energies by up to 0.02 eV, except that a state with a trapped or a widely spread carrier kept one, and takes that change from a state without it. HSE06 wasn't run in that cell, and its energies at those charges are given the same changes. A still larger cell might move a level by up to as much again, either way. Any other charge takes the change of the nearest one that was repeated without a trapped carrier. Where its own hole is spread and not trapped, that state takes the change of the one without it.", "As the Fermi level rises through the gap, the defect's charge goes from +1 to 0, then −1, then −2. (+1/0) lies 0.11 eV above the valence-band top and 1.24 eV below the conduction-band bottom. (0/−1) lies 0.55 eV above the valence-band top and 0.80 eV below the conduction-band bottom. (−1/−2) lies 1.09 eV above the valence-band top and 0.26 eV below the conduction-band bottom.", "Counting from the valence-band top, the study from r²SCAN+rVV10's energies, in HSE06's gap of 1.48 eV on r²SCAN's structure, has (+1/0) at 0.23 eV; (0/−1) at 0.70 eV; (−1/−2) at 1.23 eV.", "At a charge of 0, it has 5 S at 2.30 to 2.48 Å and 1 Mo at 2.77 Å, where Mo had 6 S at 2.39 Å (of which 1 S is now 3.22 Å away), and lies 0.6 Å off the site. At a charge of +1, with one unpaired electron and 62% of the atoms' spin on two Mo, it has 5 S at 2.30 to 2.47 Å, where Mo had 6 S at 2.39 Å (of which 1 S is now 3.24 Å away), and lies 0.5 Å off the site. At a charge of −1, with one unpaired electron and 57% of the atoms' spin on three Mo, it has 5 S at 2.30 to 2.49 Å and 2 Mo at 2.75 to 2.78 Å, where Mo had 6 S at 2.39 Å (of which 1 S is now 3.25 Å away), and lies 0.6 Å off the site. At a charge of −2, it has 5 S at 2.30 to 2.49 Å and 2 Mo at 2.74 Å, where Mo had 6 S at 2.39 Å (of which 1 S is now 3.25 Å away), and lies 0.7 Å off the site.", "The defect's own relaxation in HSE06 gained 0.02 eV at +2, 0.01 eV at +1, 0.01 eV at 0, 0.01 eV at −1 and 0.01 eV at −2.", "At a charge of 0 the defect can capture an electron from the conduction-band bottom, which frees 0.80 eV. The atoms then move, by 2.7 amu^½ Å in mass-weighted distance, and give 0.15 eV to phonons, so the emission peaks at 0.65 eV. By the forces that set off that motion, the phonons' mean energy is 25 meV, and so the Huang–Rhys factor is 6.2. That makes the band 0.14 eV wide at half its height in the cold, and 0.22 eV at 300 K. The two states' parabolas cross 0.68 eV up, which is the classical barrier to capture without light. Any error in HSE06's gap passes into these energies. Stiff modes rule the phonons' mean energy, so the Huang–Rhys factor is a lower bound. This isn't the light of a transition within Pt's own d or f shells, which wasn't calculated. This hybrid's light, as it's calculated here, wasn't checked against measurement.", "Each layer's mean position in its plane was held, since in a supercell one defect can make whole layers slide, as it couldn't in a large crystal. Where Pt has a partly filled d or f shell, its levels are less sure, since its starting structures and spins come from semilocal functionals, and a hybrid too can misplace such a shell. That near the conduction-band bottom, and at so high a charge, (−1/−2) may not lie in the gap at all, given the error of the correction for the cell's size.", "The level (+1/0) lies so near the valence-band top that the charge +1 may not be stable."], "on DD-RSH-CAM": ["Our DFT code then relaxed the perfect cell and seven of the defect's structures in DD-RSH-CAM, on the same lattice but without dispersion forces. The perfect cell's atoms moved by up to 0.02 Å, which gained 0.14 eV, and the defect's structures were given the same moves beforehand. The valence-band top and the gap of 1.38 eV are DD-RSH-CAM's by our DFT code for the crystal's own cell, whose atoms were relaxed likewise, but on a k-mesh and with its symmetry kept. That narrowed the gap by 0.11 eV. DD-RSH-CAM's share of exact exchange falls from 100% at short range to 8% at long range, which is the inverse of the crystal's electronic permittivity, and is half way between at 0.3 Å. Where a band edge is made of d levels whose shell isn't full, DD-RSH-CAM's gap can be far too wide: by 1 to 3 eV in the monoxides from MnO to NiO (Liu et al., 2020, J. Phys.: Condens. Matter 32, 015502). In our tests it is 0.7 eV too wide in TiO₂, whose shell is empty, and in LiCoO₂, whose cobalt has no moment, it is 6.5 eV where HSE06 gives 4.2.", "At each structure's end our DFT code searched for a lower electronic state, with the net spin free. The atoms were held in that search, so it can miss a state that is lower only once they have moved. For the states that count it found none more than 0.03 eV lower.", "With r²SCAN+rVV10, VASP also relaxed the states that are stable or nearly so in a larger supercell, of 114 atoms whose images lie 13.8 Å apart, and corrected them likewise. That changed their energies by +0.21 eV at +1, +0.18 eV at 0, +0.08 eV at −1 and +0.06 eV at −2. In that cell they and the perfect crystal were last relaxed with four k-points in place of one, which by itself changed their energies by up to 0.02 eV, except that a state with a trapped or a widely spread carrier kept one, and takes that change from a state without it. DD-RSH-CAM wasn't run in that cell, and its energies at those charges are given the same changes. A still larger cell might move a level by up to as much again, either way. Any other charge takes the change of the nearest one that was repeated without a trapped carrier. Where its own hole is spread and not trapped, that state takes the change of the one without it.", "As the Fermi level rises through the gap, the defect's charge goes from +1 to 0, then −1, then −2. (+1/0) lies 0.13 eV above the valence-band top and 1.24 eV below the conduction-band bottom. (0/−1) lies 0.55 eV above the valence-band top and 0.82 eV below the conduction-band bottom. (−1/−2) lies 1.12 eV above the valence-band top and 0.26 eV below the conduction-band bottom.", "Counting from the valence-band top, the study from r²SCAN+rVV10's energies, in HSE06's gap of 1.5 eV, has (+1/0) at 0.23 eV; (0/−1) at 0.70 eV; (−1/−2) at 1.23 eV. That puts (+1/0) 1.25 eV, (0/−1) 0.77 eV and (−1/−2) 0.24 eV below HSE06's conduction-band bottom.", "At a charge of 0, it has 5 S at 2.31 to 2.49 Å and 1 Mo at 2.77 Å, where Mo had 6 S at 2.39 Å (of which 1 S is now 3.22 Å away), and lies 0.6 Å off the site. At a charge of +1, with one unpaired electron and 62% of the atoms' spin on two Mo, it has 5 S at 2.30 to 2.48 Å, where Mo had 6 S at 2.39 Å (of which 1 S is now 3.24 Å away), and lies 0.5 Å off the site. At a charge of −1, with one unpaired electron and 69% of the atoms' spin on four Mo, it has 5 S at 2.30 to 2.50 Å and 2 Mo at 2.77 Å, where Mo had 6 S at 2.39 Å (of which 1 S is now 3.24 Å away), and lies 0.6 Å off the site. At a charge of −2, it has 5 S at 2.30 to 2.49 Å and 2 Mo at 2.74 Å, where Mo had 6 S at 2.39 Å (of which 1 S is now 3.24 Å away), and lies 0.6 Å off the site.", "The defect's own relaxation in DD-RSH-CAM gained 0.01 eV at +2, 0.01 eV at +1, 0.01 eV at 0, 0.01 eV at −1 and 0.01 eV at −2.", "At a charge of 0 the defect can capture an electron from the conduction-band bottom, which frees 0.82 eV. The atoms then move, by 2.7 amu^½ Å in mass-weighted distance, and give 0.15 eV to phonons, so the emission peaks at 0.68 eV. By the forces that set off that motion, the phonons' mean energy is 24 meV, and so the Huang–Rhys factor is 6.0. That makes the band 0.14 eV wide at half its height in the cold, and 0.21 eV at 300 K. The two states' parabolas cross 0.78 eV up, which is the classical barrier to capture without light. Any error in DD-RSH-CAM's gap passes into these energies. Stiff modes rule the phonons' mean energy, so the Huang–Rhys factor is a lower bound. This isn't the light of a transition within Pt's own d or f shells, which wasn't calculated. This hybrid's light, as it's calculated here, wasn't checked against measurement.", "Each layer's mean position in its plane was held, since in a supercell one defect can make whole layers slide, as it couldn't in a large crystal. Where Pt has a partly filled d or f shell, its levels are less sure, since its starting structures and spins come from semilocal functionals, and a hybrid too can misplace such a shell. That near the conduction-band bottom, and at so high a charge, (−1/−2) may not lie in the gap at all, given the error of the correction for the cell's size."]}, "run_times": ["HSE06 single point, with a search for lower states, in our DFT code (54 atoms): 173 s on 8 vCPUs (AMD EPYC).", "HSE06 relaxation, with a search for lower states, in our DFT code (54 atoms): 100 s on 8 vCPUs (AMD EPYC).", "HSE06 band edges of the host in our DFT code, 2 runs (6 atoms): 11 to 12 s each on 16 vCPUs (AMD EPYC, Intel Xeon).", "HSE06 relaxation of the host's own cell in our DFT code (6 atoms): 13 s on 8 vCPUs (AMD EPYC).", "HSE06 relaxation, with a search for lower states, in our DFT code, 7 runs (54 atoms): 15 to 32 s each on one H200.", "DD-RSH-CAM single point, with a search for lower states, in our DFT code (54 atoms): 247 s on 8 vCPUs (AMD EPYC).", "DD-RSH-CAM relaxation, with a search for lower states, in our DFT code (54 atoms): 138 s on 8 vCPUs (AMD EPYC).", "DD-RSH-CAM band edges of the host in our DFT code, 2 runs (6 atoms): 12 to 15 s each on 16 vCPUs (AMD EPYC, Intel Xeon).", "DD-RSH-CAM relaxation of the host's own cell in our DFT code (6 atoms): 11 s on 8 vCPUs (AMD EPYC).", "DD-RSH-CAM relaxation, with a search for lower states, in our DFT code, 7 runs (54 atoms): 26 to 43 s each on one H200.", "HSE06 single point, with a search for lower states, in our DFT code (54 atoms): 13 s on one H200.", "DD-RSH-CAM single point, with a search for lower states, in our DFT code (54 atoms): 23 s on one H200.", "HSE06 single point of a reference in our DFT code, 2 runs (1 atoms): 9 to 11 s each on 8 vCPUs (AMD EPYC).", "r²SCAN+rVV10 single point, with a search for lower states, in our DFT code, 5 runs (54 atoms): 71 to 114 s each on 8 vCPUs (AMD EPYC).", "r²SCAN+rVV10 single point of a reference in our DFT code, 2 runs (1 atoms): 4 s each on 8 vCPUs (AMD EPYC).", "G₀W₀ of the host in our DFT code (6 atoms): 7 s on 16 vCPUs (AMD EPYC).", "G₀W₀ of a doped supercell in our DFT code, 2 runs (54 atoms): 58 to 110 s each on 16 vCPUs (AMD EPYC, Intel Xeon)."]}